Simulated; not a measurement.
{"formula": "SrV4O8", "space_group": "C2/m", "property": "relaxed structure and formation energy", "method": {"name": "r²SCAN+U (U = 1 eV on V)", "program": "dft", "known_error": "On oxides and halides with a U in our tests, it missed measured formation enthalpies by 0.03 eV per atom and volumes by 1% on average. Its competing phases and elements may have used any of our builds. Put on one zero, their energies agreed within 0.13 meV per atom in nine of ten, but about one magnetic run in fifty ended in another state."}, "notes": ["A learned potential took the relaxation's first steps, and DFT finished it. No distortion of lower symmetry was looked for, except any that an order of spins or orbitals brings, so the crystal may be unstable against one.", "The hull is built from a list of measured and predicted phases of these elements, in the same method. Most of those were relaxed by a learned potential and then loosely by DFT, which in a few left the potential's cell as it was.", "The energies of the metals with a U, and of O₂, F₂ and Cl₂, each have a shift that is fitted to measured formation enthalpies.", "A label such as V1 counts that element's sites, in the structure's order.", "Through its 6 O, Sr shares faces with 2 V, and corners with 12 V. Through its 6 O, V1 shares edges with 6 V, and corners with 4 Sr. Through its 6 O, V2 shares a face with 1 Sr, edges with 6 V, and corners with 2 Sr.", "The formation energy is relative to fcc Sr (ferromagnetic in r²SCAN, unlike the real metal; the moments lower that metal by about 8 meV per Sr atom), V's fitted energy and O₂'s fitted energy.", "Our list of phases has no other structure of this formula, so none was compared.", "In our tests on oxides, the gap in r²SCAN with a U missed measured ones by 0.5 eV on average, and was about as often too wide as too narrow.", "r²SCAN+U can choose the wrong magnetic order, or give one to a crystal that really has none."], "caution": "Some of these results are doubtful; see the notes after them.", "values": {"formation_energy_eV_per_atom": -2.611, "energy_above_hull_meV_per_atom": 86, "band_gap_eV": 0.48, "gap_is_direct": false, "least_direct_gap_eV": 0.57, "density_g_per_cm3": 3.93, "volume_Å3_per_atom": 13.62, "magnetic_order": "ferromagnetic", "kind_of_order_is_decided_in_this_method": false, "net_moment_μB_per_formula_unit": 6.0, "dimensions_of_bonding": 3, "is_polar": false, "nearest_neighbours_Å": {"V–O": 1.78, "Sr–O": 2.54}, "neighbours": {"Sr": "6 O (4 at 2.54 and 2 at 2.55 Å)", "V1": "6 O (2 at 1.97, 2 at 2.01 and 2 at 2.05 Å) [VO₆ octahedron, angles 83 to 101°]", "V2": "6 O at 1.78 to 2.04 Å [VO₆ octahedron, uneven bonds, angles 82 to 103°]", "O1": "3 V (2 at 1.97 and 1 at 2.04 Å) and 1 Sr at 2.55 Å", "O2": "3 V (1 at 1.78 and 2 at 2.05 Å)", "O3": "3 V (1 at 1.94, 1 at 2.01 and 1 at 2.03 Å) and 1 Sr at 2.54 Å"}, "shortest_distances_of_other_pairs_Å": {"V–V": 2.86, "Sr–V": 3.18}, "lowest_mixture_of_other_formulas": [{"formula": "V3O5", "space_group": "P-1", "share_of_atoms": 0.41, "formation_energy_eV_per_atom": -2.519, "structure_is_from": "the Materials Project"}, {"formula": "Sr3V2O8", "space_group": "R-3m", "share_of_atoms": 0.333, "formation_energy_eV_per_atom": -3.057, "structure_is_from": "the Materials Project"}, {"formula": "V2O3", "space_group": "C2/c", "share_of_atoms": 0.256, "formation_energy_eV_per_atom": -2.517, "structure_is_from": "the Materials Project"}], "energy_above_that_mixture_meV_per_atom": 86}, "structure": {"cell": {"a": 10.041, "b": 5.935, "c": 7.797, "beta": 130.36}, "sites": [["Sr", "2a", 0, 0, 0], ["V", "4h", 0, 0.2411, 0.5], ["V", "4i", 0.2768, 0, 0.5356], ["O", "4i", 0.0113, 0, 0.3363], ["O", "4i", 0.5048, 0, 0.6776], ["O", "8j", 0.2409, 0.2434, 0.326]], "relaxed_in": "r²SCAN+U (U = 1 eV on V)", "before_relaxation": {"source": "a calculated one from the Alexandria database", "space_group": "C2/m", "cell": {"a": 10.539, "b": 5.924, "c": 7.798, "beta": 129.72}, "sites": [["Sr", "2a", 0, 0, 0], ["V", "4h", 0, 0.2508, 0.5], ["V", "4i", 0.2657, 0, 0.5419], ["O", "4i", 0.0156, 0, 0.3384], ["O", "4i", 0.4915, 0, 0.6665], ["O", "8j", 0.2407, 0.2417, 0.3208]]}}, "notes_on_the_results": {"notes": ["The magnetic order is undecided, since the lowest states are too close to rank with confidence.", "Occupations of the d shells' natural orbitals, out of 1 for each spin, with U = 1 eV on V: V1, majority 0.93, 0.91, 0.27, 0.26, 0.16 and minority 0.23 × 2, 0.10, 0.09 × 2; V2, majority 0.98, 0.38, 0.31, 0.26 × 2 and minority 0.31, 0.28, 0.17, 0.16, 0.11.", "The electrons with a U may settle in several states, and this is the lowest that a search found in this cell.", "The band gap is indirect, from the zone-boundary point k = (1, 0, −1) to a point near k = (0, 0.43, 0). Both edges of the gap belong to the majority spin. The least direct gap within one spin lies at the zone-boundary point k = (1, 0, −1). Here k is in the reciprocal axes of the conventional cell."]}, "run_times": {"relaxation_and_ground_state": ["The learned potential PET-OMat, first guess at the structure, which DFT may not use (13 atoms): 8 s on 4 vCPUs (AMD EPYC).", "r²SCAN+U single point, 21 runs: from 5 s (13 atoms, 84 k-points, light settings) to 1.7 min (13 atoms, 256 k-points, spin-polarised) on 4 vCPUs, summing to 10 min.", "r²SCAN+U single point, 3 runs (spin-polarised): from 3 s (13 atoms, 48 k-points) to 5 s (13 atoms, 256 k-points) on one H100 GPU, summing to 12 s.", "r²SCAN+U single point, 13 runs (spin-polarised): from 6 s (26 atoms, 48 k-points, light settings) to 42 s (26 atoms, 128 k-points) on 16 vCPUs, summing to 3.3 min.", "r²SCAN+U search for the lowest filling of the orbitals, 2 runs (13 atoms, 16 k-points, spin-polarised, light settings): 6 to 50 s each on 4 vCPUs.", "r²SCAN+U relaxation, 2 runs (13 atoms, 100 k-points, spin-polarised): 45 s (8 steps) and 66 s (9 steps) on 4 vCPUs (Intel Xeon 6975P-C).", "r²SCAN+U relaxation, 2 runs (spin-polarised): 38 s (13 atoms, 100 k-points, 10 steps) and 46 s (26 atoms, 54 k-points, 12 steps) on 16 vCPUs (AMD EPYC).", "r²SCAN+U relaxation (26 atoms, 60 k-points, spin-polarised, 14 steps): 8 s on one H100 GPU.", "r²SCAN+U single point with band energies, 2 runs (13 atoms, 256 k-points, spin-polarised): 35 s (bands at 22 k-points) and 68 s (bands at 214 k-points) on 4 vCPUs.", "Together these used 2.2 vCPU-hours and 20 s of an H100."]}}